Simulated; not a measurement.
{"formula": "Sr2CaAsCl3", "space_group": "P4/mmm", "property": "effective masses", "method": {"name": "r²SCAN+rVV10 without spin–orbit coupling or phonons, as the bare bands' conductivity masses, averaged over each edge's carriers at 300 K", "program": "The DFT code and BoltzTraP2 26.3.1", "known_error": "In our tests against HSE06 with spin–orbit coupling, r²SCAN's mean masses were 8% off for the electrons of 12 semiconductors and 13% off for the holes of nine, which were mostly too light."}, "notes": ["A carrier's mass is the harmonic mean over directions.", "The distance to the next band is the least at one k-point, among the states within 0.1 eV of the edge.", "Spin–orbit coupling splits a degenerate valence top, and can make the holes' density-of-states mass lighter.", "The remaining notes are on the crystal's structure and ground state.", "The gap in r²SCAN+rVV10 is typically 20 to 30% too narrow, by our tests."], "structure": {"cell": {"a": 6.006, "c": 5.851}, "sites": [["Sr", "2e", 0, 0.5, 0.5], ["Ca", "1a", 0, 0, 0], ["As", "1b", 0, 0, 0.5], ["Cl", "1d", 0.5, 0.5, 0.5], ["Cl", "2f", 0, 0.5, 0]], "relaxed_in": "r²SCAN+rVV10", "starting_structure": "a calculated one from the Open Quantum Materials Database"}, "values": {"electron_mass_mₑ": 0.53, "electron_masses_by_direction_mₑ": {"in the ab plane": 0.56, "along c": 0.49}, "electron_density_of_states_mass_mₑ": 1.3, "effective_density_of_conduction_states_at_300_K_per_cm3": 3.5e+19, "conduction_bottom_at": "Γ", "distance_to_the_next_conduction_band_eV": 0.0, "hole_mass_mₑ": 0.48, "hole_masses_by_direction_mₑ": {"in the ab plane": 0.39, "along c": 0.9}, "hole_density_of_states_mass_mₑ": 0.85, "effective_density_of_valence_states_at_300_K_per_cm3": 2e+19, "valence_top_at": "Γ", "distance_to_the_next_valence_band_eV": 0.0}, "ground_state": {"method": "r²SCAN+rVV10", "program": "dft", "energy_above_hull_meV_per_atom": 36, "magnetic_order": "none"}, "notes_on_the_results": {"notes": ["Three bands meet at the conduction bottom, to within 5 meV.", "Two bands meet at the valence top, to within 5 meV."]}, "run_times": {"this_property": ["r²SCAN+rVV10 single point with band energies, 2 runs (7 atoms, 48 k-points): 10 s (bands at 36 k-points) and 11 s (bands at 98 k-points) on 4 vCPUs (Intel Xeon).", "r²SCAN+rVV10 single point with band energies, 4 runs (7 atoms, 48 k-points): from 7 s (bands at 157 k-points) to 12 s (bands at 320 k-points) on 16 vCPUs, summing to 39 s.", "BoltzTraP2, band interpolation and Boltzmann transport (7 atoms, 6 bands, 464 irreducible k-points): 21 s on 4 vCPUs (Intel Xeon).", "Together these used 13 vCPU-minutes."]}}